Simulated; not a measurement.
{"formula": "Ba3(VO)2(PO4)4", "space_group": "P-1", "property": "relaxed structure and formation energy", "method": {"name": "r²SCAN", "program": "dft", "known_error": "On oxides and halides in our tests, it missed measured formation enthalpies by 0.07 eV per atom and volumes by 1% on average. Its competing phases and elements may have used any of our builds. Put on one zero, their energies agreed within 0.13 meV per atom in nine of ten, but about one magnetic run in fifty ended in another state."}, "notes": ["A learned potential took the relaxation's first steps, and DFT finished it. No distortion of lower symmetry was looked for, except any that an order of spins or orbitals brings, so the crystal may be unstable against one.", "The hull is built from a list of measured and predicted phases of these elements, in the same method. Most of those were relaxed by a learned potential and then loosely by DFT, which in a few left the potential's cell as it was.", "In our tests the cohesive energies of 22 transition metals missed by 0.4 eV per atom on average, and a compound carries its elements' errors in proportion.", "A label such as Ba1 counts that element's sites, in the structure's order.", "The formation energy is relative to bcc Ba, bcc V, black P (measured enthalpies usually start from red P or else from white P, which lies higher) and O₂ molecules.", "Our list of phases has no other structure of this formula, so none was compared.", "The gap in r²SCAN is typically 20 to 30% too narrow, by our tests."], "values": {"formation_energy_eV_per_atom": -2.808, "energy_above_hull_meV_per_atom": 0, "cohesive_energy_eV_per_atom": 5.78, "band_gap_eV": 1.99, "gap_is_direct": false, "least_direct_gap_eV": 2.0, "density_g_per_cm3": 4.03, "volume_Å3_per_atom": 14.13, "magnetic_order": "none", "dimensions_of_bonding": 3, "is_polar": false, "nearest_neighbours_Å": {"P–O": 1.51, "V–O": 1.61, "Ba–O": 2.73}, "neighbours": {"Ba1": "10 O at 2.74 to 3.18 Å", "Ba2": "10 O at 2.73 to 3.04 Å [1 more O at 3.59 Å]", "V": "6 O (1 at 1.61, 4 at 1.83 to 1.91 and 1 at 2.21 Å) [VO₆ octahedron, uneven bonds, angles 80 to 98°]", "P1 and P2": "4 O at 1.51 to 1.57 Å", "O1, O4 and O9": "1 P at 1.52 to 1.53 Å and 3 Ba at 2.74 to 3.18 Å", "O2, O7 and O8": "1 P at 1.55 to 1.57 Å, 1 V at 1.89 to 1.91 Å (P–O–V 132 to 154°) and 1 Ba at 2.73 to 3.04 Å", "O3": "1 P at 1.55 Å and 1 V at 1.83 Å (P–O–V 139°)", "O5": "1 V at 1.61 Å and 2 Ba at 2.96 and 3.03 Å", "O6": "1 P at 1.51 Å, 1 V at 2.21 Å (P–O–V 134°) and 1 Ba at 2.81 Å"}, "shortest_distances_of_other_pairs_Å": {"Ba–P": 3.39, "Ba–V": 3.74}, "lowest_mixture_of_other_formulas": [{"formula": "Ba2P2O7", "space_group": "Pnma", "share_of_atoms": 0.407, "formation_energy_eV_per_atom": -3.018, "structure_is_from": "the Materials Project"}, {"formula": "BaVO2(PO4)", "space_group": "P2_1/c", "share_of_atoms": 0.333, "formation_energy_eV_per_atom": -2.826, "structure_is_from": "the Materials Project"}, {"formula": "VO(PO4)", "space_group": "P4/n", "share_of_atoms": 0.259, "formation_energy_eV_per_atom": -2.433, "structure_is_from": "the Materials Project"}], "energy_above_that_mixture_meV_per_atom": -5}, "structure": {"cell": {"a": 4.747, "b": 8.826, "c": 9.494, "alpha": 89.07, "beta": 77.82, "gamma": 79.05}, "sites": [["Ba", "1a", 0, 0, 0], ["Ba", "2i", 0.421, 0.7863, 0.412], ["V", "2i", 0.2522, 0.5998, 0.7682], ["P", "2i", 0.1906, 0.6288, 0.1348], ["P", "2i", 0.2879, 0.1492, 0.2873], ["O", "2i", -0.0031, 0.7548, 0.2378], ["O", "2i", 0.0055, 0.2041, 0.2263], ["O", "2i", 0.0543, 0.4826, 0.1317], ["O", "2i", 0.2042, 0.1006, 0.4431], ["O", "2i", 0.2399, 0.5433, 0.6098], ["O", "2i", 0.2689, 0.6865, 0.9831], ["O", "2i", 0.4417, 0.2886, 0.2932], ["O", "2i", 0.4748, 0.575, 0.1959], ["O", "2i", 0.4717, 0.0162, 0.1895]], "relaxed_in": "r²SCAN", "before_relaxation": {"source": "a guess, made by putting other elements into another crystal's structure, and relaxing or resizing it with learned potentials", "space_group": "P-1", "cell": {"a": 4.809, "b": 8.943, "c": 9.506, "alpha": 88.29, "beta": 78.61, "gamma": 78.41}, "sites": [["Ba", "1a", 0, 0, 0], ["Ba", "2i", 0.4408, 0.7846, 0.4053], ["V", "2i", 0.2501, 0.605, 0.769], ["P", "2i", 0.1849, 0.6266, 0.1381], ["P", "2i", 0.2993, 0.1459, 0.2811], ["O", "2i", 0.0051, 0.7497, 0.2423], ["O", "2i", 0.0231, 0.2051, 0.2165], ["O", "2i", 0.0398, 0.4872, 0.135], ["O", "2i", 0.2181, 0.0998, 0.436], ["O", "2i", 0.2375, 0.5562, 0.6065], ["O", "2i", 0.2589, 0.6859, 0.9883], ["O", "2i", 0.462, 0.2789, 0.2834], ["O", "2i", 0.4682, 0.5665, 0.1989], ["O", "2i", 0.4762, 0.0126, 0.1856]]}}, "notes_on_the_results": {"notes": ["Through its 10 O, Ba1 shares edges with 6 Ba, 2 V and 4 P, and corners with 2 P. Through its 10 O, Ba2 shares edges with 7 Ba, 2 V and 3 P, and corners with 2 P. Through its 6 O, V shares edges with 3 Ba, and corners with 5 P. Through its 4 O, P1 shares edges with 2 Ba, and corners with 1 Ba and 3 V. Through its 4 O, P2 shares edges with 3 Ba, and corners with 2 Ba and 2 V.", "No moments survive from a start with parallel spins.", "The band gap is indirect, from the zone-boundary point k = (0, 0.5, 0) to the zone-boundary point k = (0, 0, 0.5). The least direct gap lies at the zone-boundary point k = (0, 0.5, 0). Here k is in the reciprocal axes of the conventional cell."]}, "run_times": {"relaxation_and_ground_state": ["The learned potential PET-OMat, first guess at the structure, which DFT may not use (27 atoms): 11 s on 4 vCPUs (AMD EPYC).", "r²SCAN single point, 2 runs (27 atoms): 13 s (36 k-points, spin-polarised) and 20 s (126 k-points) on 16 vCPUs (AMD EPYC).", "r²SCAN relaxation (27 atoms, 36 k-points, 9 steps): 18 s on 16 vCPUs (AMD EPYC).", "r²SCAN single point with band energies, 2 runs (27 atoms, 36 k-points): 9 s (bands at 14 k-points) and 20 s (bands at 102 k-points) on 16 vCPUs (AMD EPYC).", "Together these used 22 vCPU-minutes."]}}